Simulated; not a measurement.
{"formula": "C6H14Ge3N2O6", "space_group": "P2_12_12", "property": "orbital make-up of the electronic states", "method": {"name": "r²SCAN+rVV10, with Löwdin's projections of the states", "program": "our DFT code", "known_error": "In our tests on 61 crystals, our DFT code and VASP agreed within 0.05 eV on a centre and 1 point on a share nine times in ten, but another choice of orbitals often changes a share by 10 to 60% of itself, and typically moves a centre by 0.1 eV, or by 0.3 for an early metal's d and 0.7 for a metal's p."}, "notes": ["Our DFT code projects the states on free atoms' orbitals, made orthogonal by Löwdin's method, and our own script averages over energy, so counts and shares are approximate.", "A shell's centre is the mean energy of the middle 80% of its filled states, over all its element's atoms, and its marks are the means around their 10% and 90% points. Its count includes its share of the bonds, so a formally empty shell has one too.", "Energies are from the valence-band top, and states are counted down to −12 eV, or −17 for Ge 4s. A shell may have gaps between its marks, so its centre is a mean and needn't be a level. Weight in a distant band can pull a mark far out, and the centre too.", "The shares of the highest filled and the lowest empty state are means over any states that are degenerate with them. Those within 0.3 eV can differ, since a flatter band nearby can outweigh that state.", "The rest of the states lies in shells that aren't named, such as most elements' outer s, or in no orbital, as between the atoms.", "The remaining notes are on the crystal's structure and ground state.", "The gap in r²SCAN+rVV10 is typically 20 to 30% too narrow, by our tests."], "caution": "Some of these results are doubtful; see the notes after them.", "structure": {"cell": {"a": 5.304, "b": 7.359, "c": 14.632}, "sites": [["N", "4c", 0.1872, 0.1342, 0.2166], ["H", "4c", 0.0592, 0.2689, 0.3855], ["H", "4c", 0.126, 0.2657, 0.2167], ["H", "4c", 0.1231, 0.7012, 0.6136], ["H", "4c", 0.1265, 0.6354, 0.8021], ["H", "4c", 0.165, 0.121, 0.5349], ["H", "4c", 0.2305, 0.4268, 0.5229], ["H", "4c", 0.2618, 0.9175, 0.3017], ["Ge", "2a", 0, 0, 0.1112], ["Ge", "4c", 0.2358, 0.1208, 0.9168], ["C", "4c", 0.1335, 0.0387, 0.4737], ["C", "4c", 0.1366, 0.0361, 0.3019], ["C", "4c", 0.1835, 0.1495, 0.3874], ["O", "2a", 0, 0, 0.8579], ["O", "2b", 0, 0.5, 0.1227], ["O", "4c", 0.1764, 0.1442, 0.0326], ["O", "4c", 0.2417, 0.3339, 0.866]], "relaxed_in": "r²SCAN+rVV10", "starting_structure": "a measured one from the Crystallography Open Database"}, "values": {"filled_shells": {"N 2p": {"electrons_per_atom": 4.0, "centre_eV": -5.41, "lower_mark_eV": -8.7, "upper_mark_eV": -1.2}, "H 1s": {"electrons_per_atom": 0.6, "centre_eV": -5.53, "lower_mark_eV": -10.1, "upper_mark_eV": -2.8}, "Ge 4s": {"electrons_per_atom": 0.6, "centre_eV": -7.31, "lower_mark_eV": -8.6, "upper_mark_eV": -4.2}, "Ge 4p": {"electrons_per_atom": 1.0, "centre_eV": -3.96, "lower_mark_eV": -6.4, "upper_mark_eV": -1.8}, "C 2p": {"electrons_per_atom": 2.9, "centre_eV": -5.15, "lower_mark_eV": -9.1, "upper_mark_eV": -2.6}, "O 2p": {"electrons_per_atom": 5.0, "centre_eV": -2.03, "lower_mark_eV": -5.9, "upper_mark_eV": -0.3}}, "shares_within_0.3_eV_of_the_valence_band_top_percent": {"O 2p": 92, "N 2p": 4, "C 2p": 1, "Ge 4p": 1, "the rest": 2}, "shares_within_0.3_eV_of_the_conduction_band_bottom_percent": {"Ge 4s": 24, "H 1s": 22, "O 2p": 8, "C 2p": 6, "Ge 4p": 2, "N 2p": 2, "the rest": 36}, "shares_of_the_highest_filled_state_percent": {"O 2p": 86, "N 2p": 8, "C 2p": 2, "H 1s": 1, "the rest": 2}, "shares_of_the_lowest_empty_state_percent": {"Ge 4s": 32, "H 1s": 17, "O 2p": 9, "C 2p": 5, "N 2p": 3, "Ge 4p": 1, "the rest": 34}}, "ground_state": {"method": "r²SCAN+rVV10", "program": "our DFT code", "energy_above_hull_meV_per_atom": 62, "magnetic_order": "none"}, "notes_on_the_results": {"notes": ["What a shell has below the lowest energy that is counted, as in the 2s bands of N, O and F, is left out, so its count can be short. That limit may run through a band here, so the marks and centres of H 1s may depend on it."]}, "run_times": {"this_property": ["Our DFT code, r²SCAN+rVV10 single point with density of states (62 atoms, 60 k-points, 352-point k-mesh for the density of states): 3.3 min on 16 vCPUs (AMD EPYC)."]}}